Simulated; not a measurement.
{"formula": "BiCu3Se3", "space_group": "R-3", "property": "orbital make-up of the electronic states", "method": {"name": "r²SCAN, with Löwdin's projections of the states", "program": "our DFT code", "known_error": "In our tests on 61 crystals, our DFT code and VASP agreed within 0.05 eV on a centre and 1 point on a share nine times in ten, but another choice of orbitals often changes a share by 10 to 60% of itself, and typically moves a centre by 0.1 eV, or by 0.3 for an early metal's d and 0.7 for a metal's p."}, "notes": ["Our DFT code projects the states on free atoms' orbitals, made orthogonal by Löwdin's method, and our own script averages over energy, so counts and shares are approximate.", "A shell's centre is the mean energy of the middle 80% of its filled states, over all its element's atoms, and its marks are the means around their 10% and 90% points. Its count includes its share of the bonds, so a formally empty shell has one too.", "Energies are from the valence-band top, and states are counted down to −12 eV, or −17 for Bi 6s, Bi 6p and Se 4p. A shell may have gaps between its marks, so its centre is a mean and needn't be a level. Weight in a distant band can pull a mark far out, and the centre too.", "The shares of the highest filled and the lowest empty state are means over any states that are degenerate with them. Those within 0.3 eV can differ, since a flatter band nearby can outweigh that state.", "The rest of the states lies in shells that aren't named, such as most elements' outer s, or in no orbital, as between the atoms. Most metals' empty p shells aren't projected on, so their neighbours' counts and shares take in part of that weight.", "These states are calculated without spin–orbit coupling, which would split Bi 6p and Se 4p, and could mix or swap the make-up of the band edges.", "The remaining notes are on the crystal's structure and ground state.", "The ground state's two gaps alone don't show whether spin–orbit coupling has inverted the bands.", "r²SCAN puts Cu's and Ag's filled d levels too high, so such a compound's gap is typically 0.6 to 1.1 eV too narrow, and can close.", "With spin–orbit coupling a gap in r²SCAN is usually too narrow, unless the bands are inverted, so it needn't be nearer the real one than the gap without."], "caution": "The crystal's structure or ground state is in some doubt; see the notes after the results.", "structure": {"cell": {"a": 7.018, "c": 20.697}, "sites": [["Bi", "6c", 0, 0, 0.1538], ["Cu", "18f", 0.0098, 0.2996, 0.9612], ["Se", "18f", 0.0052, 0.3554, 0.0803]], "relaxed_in": "r²SCAN", "starting_structure": "a calculated one from the Alexandria database"}, "values": {"filled_shells": {"Bi 6s": {"electrons_per_atom": 2.0, "centre_eV": -10.94, "lower_mark_eV": -14.3, "upper_mark_eV": -4.7}, "Bi 6p": {"electrons_per_atom": 2.4, "centre_eV": null, "lower_mark_eV": null, "upper_mark_eV": -1.1}, "Cu 3d": {"electrons_per_atom": 9.8, "centre_eV": -2.22, "lower_mark_eV": -3.8, "upper_mark_eV": -1.0}, "Se 4p": {"electrons_per_atom": 4.7, "centre_eV": -3.57, "lower_mark_eV": -5.7, "upper_mark_eV": -0.7}}, "shares_within_0.3_eV_of_the_valence_band_top_percent": {"Se 4p": 53, "Cu 3d": 40, "Bi 6p": 2, "Bi 6s": 2, "the rest": 3}, "shares_within_0.3_eV_of_the_conduction_band_bottom_percent": {"Bi 6p": 48, "Se 4p": 20, "Cu 3d": 7, "the rest": 26}, "shares_of_the_highest_filled_state_percent": {"Se 4p": 58, "Cu 3d": 36, "Bi 6s": 3, "the rest": 2}, "shares_of_the_lowest_empty_state_percent": {"Bi 6p": 41, "Se 4p": 20, "Cu 3d": 7, "the rest": 31}}, "ground_state": {"method": "r²SCAN", "program": "our DFT code", "energy_above_hull_meV_per_atom": 67, "magnetic_order": "none"}, "notes_on_the_results": {"notes": ["Part of Bi 6p lies far down, among the s bands, which pull its lower mark down to −10.7 eV, and can pull its centre too, which comes out at −4.34 eV, so neither is given as a value.", "The remaining notes are on the crystal's structure and ground state.", "Another structure of this formula, one built by analogy in space group P2_12_12_1, lies 17 meV per atom below the crystal."]}, "run_times": {"this_property": ["Our DFT code, r²SCAN single point with density of states (14 atoms, 5×5×5 k-mesh, 10×10×10 k-mesh for the density of states): 54 s on 16 vCPUs (Intel Xeon)."]}}